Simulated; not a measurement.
{"formula": "LaCoRhSi2", "space_group": "I-4m2", "property": "Bader charges", "method": {"name": "r²SCAN, with Bader's analysis of the density", "program": "our DFT code", "known_error": "In our tests on over 100 crystals, our DFT code's and VASP's mean charges of an element differed by 0.01 e in the median, and by about 0.3 e at most, in perchlorates, where our DFT code's match a calculation with all the electrons."}, "notes": ["A Bader charge is not an oxidation state: in a salt it's usually smaller, and in an alloy it also counts how the atoms share the space.", "Our own script averages the atoms' charges, and gives any maximum of the density on a bond between two like atoms of a non-metal or metalloid to those atoms.", "Electrons between the atoms, as in an electride, count as an atom's unless the density has a maximum there.", "The remaining notes are on the crystal's structure and ground state.", "r²SCAN puts the magnetic metals Cr, Fe and Co too low in energy beside many of their compounds, so one that has been made can seem unstable, most of all where that element is among its competing phases."], "caution": "The crystal's structure or ground state is in some doubt; see the notes after the results.", "structure": {"cell": {"a": 4.121, "c": 10.06}, "sites": [["La", "2a", 0, 0, 0], ["Co", "2c", 0, 0.5, 0.25], ["Rh", "2d", 0, 0.5, 0.75], ["Si", "4e", 0, 0, 0.3641]], "relaxed_in": "r²SCAN", "starting_structure": "a calculated one from the Alexandria database"}, "values": {"mean_charges_e": {"La": 1.56, "Co": -0.3, "Rh": -1.24, "Si": -0.01}, "mean_basin_volumes_Å3": {"La": 20.2, "Co": 14.0, "Rh": 19.6, "Si": 15.8}}, "ground_state": {"method": "r²SCAN", "program": "our DFT code", "energy_above_hull_meV_per_atom": 17, "magnetic_order": "antiferromagnetic"}, "notes_on_the_results": {"notes": ["The remaining notes are on the crystal's structure and ground state.", "Only some starts reach its moments, and DFT often gives such a metal moments that the real one lacks, so this one's may not be real."]}, "run_times": {"this_property": ["Our DFT code, r²SCAN single point with Bader charges (10 atoms, 576 k-points, spin-polarised): 72 s on 16 vCPUs (AMD EPYC)."]}}